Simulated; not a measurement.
{"material": "amorphous La₀.₇B₀.₃O₁.₅ on GaN", "family": "amorphous insulators on GaN and silicon carbide", "design": {"channel": "GaN", "host": "La", "guest": "B", "share": 0.3, "nitrogen": 0}, "what": "one cell of amorphous La₀.₇B₀.₃O₁.₅", "formula": "La28B12O60", "method": "Quenched from the melt with the learned potential PET-MAD, which also gave the vibrations, and relaxed with its cell in r²SCAN (our DFT code). The gap with vibrations is from one snapshot, so its difference from the gap at rest is noisy. A gap is at Γ. It passes over one filled level for every 20 anions, and up to as many empty ones that are spread over fewer than ten atoms. The optical permittivity is from r²SCAN in VASP.", "check_against_measurements": {"summary": "Barriers for holes were compared with 18 photoemission values from three groups, mostly of simple oxides on GaN. A change of insulator within one group's values was 0.63 eV off, against 1.03 eV for predicting no change, but among the metal oxides alone it was hardly better than predicting no change. Barriers for electrons failed the same check (1.6 eV off, no better than no change), and oxynitrides, the interface's own dipole and the other properties are unchecked.", "properties": {"barrier for holes": {"bar": "missed, with an error in a change of 0.63 eV, where 0.5 was allowed and predicting no change gives 1.03", "least_change_taken_as_resolved": "0.65 eV"}}, "failed": {"barrier for electrons": "an error in a change of 1.63 eV, against a bar of 0.50 and 1.60 for predicting no change"}}, "known_limit": "Against 12 measured cases on GaN and SiC, ten of this method's conduction edges were within about 0.8 eV, as often high as low. MgO's was about 3 eV too low, and that of an oxide of Al and Ti 1.5 eV too high. So a change in the barrier for electrons between insulators was no better than predicting none.", "caveats": ["By our own rule, a cell is partly crystallised if its cations' strongest Bragg peak is over half a perfect crystal's. Glassy ones have 0.15 to 0.4 of it, and some lie between.", "The hybrid's gaps of these glasses can miss those of real films by about 2 eV either way. Silica's is 9.9 eV against a measured 8.9 (Afanas'ev and Stesmans, 2000), and MgO's barriers on GaN are 2.3 eV for holes and 0.1 for electrons, against a measured 1.2 and 2.8 (Supardan and colleagues, 2019)."], "quench_ps": 13.8, "partly_crystallised": false, "density_g_cm3": 5.403, "optical_permittivity_zz": 3.75, "gap_ev": {"r2scan": 4.11, "hse06": 5.202, "dielectric_dependent_pbe0": 6.099, "dielectric_dependent_pbe0_with_vibrations": 5.858}, "cations": {"B": {"anions_around": 3.083, "median_bond_angstrom": 1.383}, "La": {"anions_around": 6.964, "median_bond_angstrom": 2.487}}, "largest_force_left_ev_angstrom": 0.046, "structure_from_learned_potential": {"lattice_angstrom": [[11.552, 0.0, 0.0], [0.0, 11.552, 0.0], [0.0, 0.0, 11.552]], "sites_fractional": [["B", 0.6972, 0.3214, 0.7982], ["B", 0.6368, 0.6445, 0.6085], ["B", 0.124, 0.9762, 0.0773], ["La", 0.5227, 0.1341, 0.3955], ["La", 0.6967, 0.3669, 0.5268], ["O", 0.7799, 0.3932, 0.1461], ["O", 0.1972, 0.4426, 0.6827], ["La", 0.6357, 0.8576, 0.1388], ["O", 0.9597, 0.7914, 0.4215], ["O", 0.3256, 0.2368, 0.7738], ["O", 0.6968, 0.2605, 0.3527], ["O", 0.4246, 0.5304, 0.2821], ["O", 0.971, 0.2615, 0.2511], ["B", 0.9669, 0.6907, 0.3573], ["O", 0.1643, 0.6714, 0.5924], ["O", 0.5153, 0.4917, 0.0378], ["O", 0.1562, 0.0324, 0.8515], ["O", 0.4736, 0.0474, 0.1934], ["La", 0.9091, 0.4484, 0.2929], ["O", 0.1456, 0.1505, 0.3572], ["La", 0.2318, 0.6411, 0.3915], ["O", 0.3374, 0.218, 0.3343], ["B", 0.1558, 0.4701, 0.1142], ["O", 0.6366, 0.7256, 0.6958], ["La", 0.2633, 0.6328, 0.7858], ["O", 0.0031, 0.257, 0.9658], ["La", 0.5983, 0.0952, 0.7212], ["La", 0.0318, 0.5091, 0.6023], ["O", 0.1974, 0.5506, 0.1918], ["O", 0.7282, 0.43, 0.8372], ["O", 0.6782, 0.7473, 0.9666], ["O", 0.0151, 0.5934, 0.4103], ["O", 0.934, 0.6562, 0.7252], ["La", 0.5786, 0.5901, 0.8576], ["O", 0.3796, 0.9984, 0.4664], ["La", 0.7665, 0.8977, 0.4545], ["La", 0.8007, 0.8065, 0.8209], ["La", 0.1323, 0.2138, 0.1523], ["O", 0.9166, 0.6345, 0.9305], ["O", 0.02, 0.0316, 0.0736], ["La", 0.1517, 0.3242, 0.8342], ["O", 0.1966, 0.01, 0.1649], ["O", 0.519, 0.24, 0.1336], ["O", 0.6799, 0.9961, 0.2998], ["O", 0.1582, 0.8873, 0.0018], ["La", 0.7997, 0.1418, 0.2272], ["La", 0.3825, 0.9176, 0.9266], ["La", 0.2547, 0.0732, 0.664], ["O", 0.9307, 0.6785, 0.2459], ["O", 0.1689, 0.7903, 0.2566], ["La", 0.4354, 0.3166, 0.9487], ["O", 0.4177, 0.7185, 0.8835], ["O", 0.9157, 0.3736, 0.4943], ["B", 0.4198, 0.4683, 0.3838], ["O", 0.0061, 0.4877, 0.8168], ["O", 0.5752, 0.9956, 0.9434], ["O", 0.7486, 0.0239, 0.0546], ["O", 0.6559, 0.6928, 0.4974], ["O", 0.7565, 0.2642, 0.7121], ["La", 0.8767, 0.4159, 0.9797], ["La", 0.9548, 0.0924, 0.8634], ["La", 0.4658, 0.851, 0.5677], ["O", 0.2377, 0.2276, 0.5214], ["O", 0.3719, 0.1355, 0.0329], ["O", 0.3822, 0.764, 0.4104], ["O", 0.7553, 0.018, 0.8488], ["B", 0.683, 0.6474, 0.3831], ["La", 0.3481, 0.9085, 0.2743], ["La", 0.0408, 0.8301, 0.6388], ["La", 0.0685, 0.9537, 0.3401], ["O", 0.6083, 0.533, 0.6273], ["O", 0.2241, 0.3882, 0.0586], ["O", 0.6101, 0.9849, 0.5469], ["O", 0.0034, 0.8871, 0.8512], ["O", 0.4236, 0.9741, 0.7309], ["O", 0.2018, 0.6245, 0.9711], ["O", 0.0357, 0.471, 0.1045], ["O", 0.5096, 0.3974, 0.4159], ["O", 0.6783, 0.7305, 0.3014], ["La", 0.388, 0.3702, 0.6223], ["B", 0.1272, 0.9106, 0.8686], ["B", 0.6911, 0.0172, 0.9517], ["La", 0.0622, 0.6996, 0.0865], ["O", 0.5431, 0.2309, 0.5826], ["O", 0.8522, 0.8962, 0.6414], ["O", 0.1066, 0.9897, 0.5376], ["O", 0.4372, 0.8105, 0.1191], ["O", 0.4106, 0.4779, 0.8038], ["O", 0.9024, 0.0509, 0.3872], ["B", 0.4535, 0.1387, 0.1207], ["B", 0.9547, 0.5951, 0.8258], ["O", 0.0519, 0.1999, 0.7093], ["B", 0.2473, 0.1989, 0.4045], ["La", 0.0058, 0.1906, 0.5102], ["La", 0.3721, 0.6204, 0.0907], ["La", 0.5945, 0.4127, 0.2198], ["O", 0.6035, 0.2661, 0.8489], ["O", 0.2005, 0.839, 0.7968], ["O", 0.327, 0.4776, 0.4581], ["O", 0.7191, 0.5351, 0.3725]]}, "structure_after_r2scan": {"lattice_angstrom": [[11.966, 0.255, -0.038], [0.255, 11.506, -0.222], [-0.038, -0.222, 11.124]], "sites_fractional": [["B", 0.6803, 0.3104, 0.8459], ["B", 0.6687, 0.6583, 0.6192], ["B", 0.1323, 0.9394, 0.0618], ["La", 0.5347, 0.1339, 0.408], ["La", 0.7088, 0.3678, 0.5472], ["O", 0.7744, 0.3637, 0.142], ["O", 0.194, 0.4474, 0.679], ["La", 0.6193, 0.8624, 0.1477], ["O", 0.9412, 0.7642, 0.4347], ["O", 0.3191, 0.2368, 0.7719], ["O", 0.6899, 0.2669, 0.3605], ["O", 0.4325, 0.5572, 0.3171], ["O", 0.9776, 0.2316, 0.2519], ["B", 0.9643, 0.6787, 0.3461], ["O", 0.1519, 0.6645, 0.5705], ["O", 0.4975, 0.5115, 0.0539], ["O", 0.156, 0.0341, 0.866], ["O", 0.4503, 0.0683, 0.2146], ["La", 0.9043, 0.425, 0.2852], ["O", 0.2071, 0.1679, 0.3187], ["La", 0.2421, 0.6409, 0.3815], ["O", 0.3696, 0.269, 0.3991], ["B", 0.1533, 0.4499, 0.1031], ["O", 0.6362, 0.7438, 0.7036], ["La", 0.276, 0.6319, 0.7568], ["O", 0.9938, 0.2369, 0.9491], ["La", 0.5786, 0.0899, 0.7408], ["La", 0.0319, 0.5086, 0.5829], ["O", 0.2045, 0.5332, 0.1722], ["O", 0.6889, 0.4259, 0.8799], ["O", 0.6812, 0.7509, 0.97], ["O", 0.0172, 0.5747, 0.3748], ["O", 0.9419, 0.6577, 0.7163], ["La", 0.576, 0.6029, 0.8673], ["O", 0.3821, 0.0216, 0.4912], ["La", 0.7636, 0.9018, 0.4633], ["La", 0.8052, 0.8049, 0.8268], ["La", 0.125, 0.1879, 0.1169], ["O", 0.9095, 0.6222, 0.9224], ["O", 0.0246, 0.967, 0.0945], ["La", 0.1385, 0.3167, 0.8148], ["O", 0.216, 0.9984, 0.1171], ["O", 0.5046, 0.2551, 0.1513], ["O", 0.6716, 0.0024, 0.3064], ["O", 0.1636, 0.8535, 0.9745], ["La", 0.79, 0.1424, 0.2257], ["La", 0.3697, 0.9406, 0.9494], ["La", 0.2516, 0.0618, 0.6579], ["O", 0.9443, 0.7072, 0.23], ["O", 0.1792, 0.7805, 0.2342], ["La", 0.418, 0.3377, 0.9545], ["O", 0.4076, 0.7239, 0.8944], ["O", 0.9186, 0.3611, 0.4859], ["B", 0.4528, 0.5244, 0.4338], ["O", 0.9756, 0.467, 0.7903], ["O", 0.5687, 0.9968, 0.9613], ["O", 0.7442, 0.0092, 0.065], ["O", 0.6637, 0.6973, 0.5007], ["O", 0.7724, 0.2531, 0.7927], ["La", 0.8688, 0.3989, 0.9648], ["La", 0.9317, 0.0904, 0.8153], ["La", 0.4691, 0.847, 0.5738], ["O", 0.2174, 0.2328, 0.5229], ["O", 0.371, 0.1511, 0.0362], ["O", 0.3572, 0.7899, 0.4212], ["O", 0.7387, 0.0071, 0.8531], ["B", 0.6965, 0.6509, 0.3828], ["La", 0.3138, 0.9446, 0.3017], ["La", 0.0417, 0.8333, 0.6194], ["La", 0.0245, 0.9036, 0.2972], ["O", 0.6974, 0.5507, 0.6517], ["O", 0.2102, 0.3596, 0.039], ["O", 0.6052, 0.9814, 0.5558], ["O", 0.01, 0.8929, 0.8326], ["O", 0.419, 0.9734, 0.7423], ["O", 0.1991, 0.5984, 0.9363], ["O", 0.0359, 0.4553, 0.1], ["O", 0.5376, 0.4446, 0.4569], ["O", 0.6878, 0.7345, 0.3015], ["La", 0.3836, 0.3596, 0.6128], ["B", 0.1298, 0.9119, 0.8508], ["B", 0.6819, 0.0084, 0.9618], ["La", 0.0649, 0.6784, 0.0583], ["O", 0.5643, 0.2414, 0.6003], ["O", 0.8581, 0.9195, 0.6479], ["O", 0.1178, 0.9685, 0.4765], ["O", 0.4253, 0.833, 0.1343], ["O", 0.4247, 0.4796, 0.7906], ["O", 0.8933, 0.0387, 0.3787], ["B", 0.4417, 0.1564, 0.1349], ["B", 0.944, 0.5831, 0.8102], ["O", 0.0484, 0.1745, 0.6815], ["B", 0.2681, 0.2225, 0.4097], ["La", 0.0279, 0.1735, 0.4634], ["La", 0.3571, 0.6514, 0.0863], ["La", 0.5886, 0.4215, 0.2322], ["O", 0.5854, 0.255, 0.8731], ["O", 0.1992, 0.855, 0.7559], ["O", 0.3803, 0.5598, 0.5266], ["O", 0.7344, 0.5382, 0.3659]]}, "run_times": ["r²SCAN and HSE06 on the channel's crystal in our DFT code (4 atoms): 11 s on 16 vCPUs (Intel Xeon).", "melt, quench and vibrations of the glass with PET-MAD, 6 runs (100 atoms): 1,218 to 2,133 s each on 4 vCPUs (AMD EPYC, Intel Xeon).", "r²SCAN relaxation of the glass in our DFT code, 6 runs (100 atoms): 133 to 934 s each on 16 vCPUs (AMD EPYC, Intel Xeon).", "levels of the glass in our DFT code, once with HSE06 and twice with dielectric-dependent PBE0, 6 runs (100 atoms): 219 to 405 s each on 16 vCPUs (AMD EPYC, Intel Xeon).", "melt and quench of the insulator on the channel with PET-MAD, 10 runs (277 atoms): 961 to 1,580 s each on 16 vCPUs (AMD EPYC, Intel Xeon).", "r²SCAN relaxation of the stack in our DFT code, 10 runs (367 atoms): 563 to 1,688 s each on 16 vCPUs (Intel Xeon)."]}